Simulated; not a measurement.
{"title": "the dangling bond of (*Ge)₂(*GeH)Ge• taking F from F₂, on Ge(100)-(2×1), with one H on each dimer atom", "sort": "a dangling bond's halogenation", "process": "chemical etching, by neutral molecules or atoms in a vacuum, with no ions, light or solvent", "equation": "(*Ge)₂(*GeH)Ge• + F₂(g) → (*Ge)₂(*GeH)GeF + F(g)", "notation": "A star marks an atom that is bound to the rest of the solid, a dot a dangling bond, and (g) one molecule or atom in the gas.", "surface": "Ge(100)-(2×1), with one H on each dimer atom. On the reacting Ge atom, H was taken off, which leaves a dangling bond.", "molecules": ["F₂, fluorine"], "series": [{"series": "A dangling bond takes a halogen from a molecule (the surface: Ge(100)-(2×1), with one H on each dimer atom; the site: 1; the atom's end groups: none; the atom's bonds to the solid: 3)", "what_changes": "the etchant", "here": "F₂"}, {"series": "A dangling bond takes a halogen from a molecule (the etchant: F₂; the atom's end groups: none; the atom's bonds to the solid: 3)", "what_changes": "the surface and its site", "here": "Ge(100)-(2×1), with one H on each dimer atom; site 1; (*Ge)₂(*GeH)Ge"}], "method": {"slab": "The slab was cut from the bulk crystal, with 7 atomic layers and an H-capped back. The lowest 2 layers and their H are held. For this record DFT relaxed all but the 32 held atoms of the slab's 79 (Ge₅₆H₂₃), in a periodic cell of 11.31 by 11.31 Å at 90° (1.28 nm²) that is 27.5 Å high. The cell's sides and the held atoms' places were set beforehand, with our DFT code, another plane-wave PAW code.", "dft": "Plane-wave PAW DFT in VASP 6.6.1, with a cutoff of 500 eV, a 2×2 mesh of k-points shifted from Γ by 0.5 and 0.5 of a step, Gaussian smearing of 0.01 eV and a dipole correction. Each gas is one molecule in a box, at the same cutoff. The PAW datasets are VASP's F_GW_new, Ge_GW, Ge_d and H_GW, whose projectors are applied in real space on slabs. Of an element's two, the one with the d shell as valence is for its atoms in the bonds that the search named, those that leave, those bound to N, O or F before the step, and a gas's. Structures were converged on r²SCAN+rVV10's own forces, to 0.045 eV/Å unless a doubt says otherwise, by our optimiser, in which a learned potential only chooses the next point. Each energy is then a single point from a fresh start, with its total moment held at a whole number. Where a closed shell on a slab had orbitals that polarise easily, or a narrow gap, a start with opposed moments was tried too, and a triplet if that won, if the gap was narrow or, in r²SCAN+rVV10, if one atom had filled and empty levels close together. A molecule with a small gap was tried at other total moments. Other methods began from r²SCAN+rVV10's moments, and on a slab kept an open shell's total. The lowest state is given, and that search can miss a lower one. The values in HSE06-D3(BJ), rev-vdW-DF2 and RPBE are such single points on r²SCAN+rVV10's structures, and not those methods' own minima or saddles. RPBE has no dispersion term, so can put a state that dispersion binds, as it does a large adsorbed molecule, far too high. Short launches in RPBE start each run, seed its spins, and print the charges of r²SCAN+rVV10's orbitals, which they then hold still. Their energies and forces, of which VASP can warn, aren't used. HSE06's exact exchange is on VASP's coarser grid (PRECFOCK = Fast), which by an estimate puts about 1% of such cases off by 0.02 to 0.05 eV, or over 10% of a small value.", "search": "Paths were searched with the potential PET-MAD (PET-MAD-S 1.6, learned from r²SCAN without spin), with D3(BJ) added. From 1 choice of reacting atoms it relaxed 80 poses with the bonds half made, tried to climb from 16 of them to saddles, and drove the bonds from 10 other starts, and found 8 paths, repeats included. One of the lowest paths was then tried in DFT. A lower path, or another reaction altogether, may exist. Any barrier between the gas and the path's start wasn't searched for in DFT. Beside those counts, a second search from 40 new starts, with another learned potential, offered DFT no further path. The lowest product was also sought by a second search, from new starts.", "clusters": "A value “on a cluster” is the slab's in HSE06-D3(BJ), plus the named method's less HSE06-D3(BJ)'s on H13F2Ge9, which is cut from each structure around the reacting atoms, with H on its 12 cut bonds. A gas is its own cluster. Those runs are PySCF's, all-electron and scalar-relativistic (X2C), with density fitting and no counterpoise correction. The functionals are in x2c-TZVPPall with added diffuse functions, and the VV10 and rVV10 terms are evaluated on densities that were converged without them. Whatever the cluster leaves out, such as most of a molecule's binding by dispersion, stays the hybrid's. As a test of the cut, the change from r²SCAN+rVV10 to HSE06-D3(BJ) in the reaction energy differs by 0.01 eV between cluster and slab, or 0% of that value. In six steps of deposition, ωB97M-V's values on a cluster lay a mean 0.07 eV (6%) from its values on the whole slab in our DFT code, mostly binding more, and 0.19 eV (25%) for one adsorption.", "zero_point_terms": "They are harmonic, from the vibrations of 7 atoms at and around the reacting bonds, with all the others held. DFT's are from central differences of 0.03 Å, which soften the turning of an X–H, so that a free H₂'s or HF's reads up to about 200i cm⁻¹. "}, "known_errors": ["For five abstractions of H from silanes and germane by H or Br atoms in the gas, whose measured activation energies are 0.03 to 0.22 eV, r²SCAN+rVV10 and HSE06-D3(BJ) gave no barrier, and CCSD(T) on r²SCAN+rVV10's paths was 67% too low, so all missed our mark. These checks, and any counts of repeated searches, are from calculations in our DFT code, another code. The quickest 26 of 28 steps that were searched afresh in both codes had the same sort of outcome, though in one a search found only a part of the path. Their r²SCAN+rVV10 barriers and other energies differed by a mean 0.018 eV (under 2%), and by at most 0.05 eV but for two reaction energies (0.13 and 0.28 eV), whose searches probably found different products. The other 2 weren't compared.", "In a random 44 steps with a whole barrier, a harder search from another seed moved that by a mean 0.04 eV (3%), and lowered no highest saddle by over 0.05 eV, but in two it found only a barrier 0.3 or 0.5 eV (5 or 48%) higher. Of eight with a partial or stray path, it lowered one by 1.05 eV (75% of those barriers' mean). Of 11 with no barrier, it gave a saddle in one. ", "Energies are electronic ones, extrapolated to no smearing, with no zero-point, thermal or entropy terms and no spin–orbit coupling. They hold for this slab and coverage, and the slab's size wasn't varied for this case."], "doubts": ["Semilocal DFT spreads an unpaired electron too widely, which usually lowers a radical's barriers, and can remove them.", "Some of these results are doubtful; see the notes after them."], "reacting_bonds": {"mechanism_searched": "The reacting Ge atom takes F from the molecule, whose rest leaves as a radical.", "site_and_mechanism": "directly", "bonds_to_form": ["Ge49–F80"], "bonds_to_break": ["F80–F81"]}, "outcome": "No barrier was found along this path. DFT followed it downhill to the reacted state. It starts 0.29 eV below the reactants apart, with the gas's nearest atom 3.5 Å from one of the surface's. The step's largest rise is from the path's end to the products apart.", "values": [{"quantity": "barrier from the path's start to its end", "definition": "No saddle was found, in r²SCAN+rVV10. The other methods didn't test that.", "eV": {"r²SCAN+rVV10": 0.0}}, {"quantity": "largest rise, with further reactions", "definition": "Each method's own largest rise from one state to a later one, between the reactants and the products, among the states that it calculated. In r²SCAN+rVV10 it's from the path's end to the products apart. It isn't that of the equation as written, since other bonds have changed too (in the path's end, Ge49–F81 formed, and Ge49–Ge52 parted).", "eV": {"r²SCAN+rVV10": 3.36, "HSE06-D3(BJ)": 3.15, "rev-vdW-DF2": 3.54, "RPBE": 3.06, "ωB97M-V on a cluster": 3.3}, "agreement": "The slab's 3 methods with dispersion span 0.39 eV, or 12% of r²SCAN+rVV10's value.", "zero_point_term_to_add_eV": {"r²SCAN+rVV10": -0.03}}, {"quantity": "reaction energy", "definition": "The energy of the products apart less that of the reactants apart. It's negative where the step releases energy. The surface after was relaxed from this path's end, and may not be in its lowest form.", "eV": {"r²SCAN+rVV10": -3.2, "HSE06-D3(BJ)": -3.23, "rev-vdW-DF2": -2.69, "RPBE": -2.72, "ωB97M-V on a cluster": -3.31}, "agreement": "The slab's 3 methods with dispersion agree on the sign, and span 0.54 eV, or 17% of r²SCAN+rVV10's value. RPBE, without dispersion, has the same sign as r²SCAN+rVV10.", "zero_point_term_to_add_eV": {"r²SCAN+rVV10": -0.01}}, {"quantity": "reaction energy before anything leaves, with further reactions", "definition": "The energy of the path's end less that of the reactants apart. It isn't that of the equation as written, since other bonds have changed too (in the path's end, Ge49–F81 formed, and Ge49–Ge52 parted).", "eV": {"r²SCAN+rVV10": -6.56, "HSE06-D3(BJ)": -6.39, "rev-vdW-DF2": -6.22, "RPBE": -5.78, "ωB97M-V on a cluster": -6.61}, "agreement": "The slab's 3 methods with dispersion agree on the sign, and span 0.34 eV, or 5% of r²SCAN+rVV10's value. RPBE, without dispersion, has the same sign as r²SCAN+rVV10.", "zero_point_term_to_add_eV": {"r²SCAN+rVV10": 0.02}}, {"quantity": "desorption energy of what leaves, with further reactions", "definition": "The energy of the products apart less that of the path's end. It includes the surface's relaxation afterwards, and no barrier to it was searched for. It isn't that of the equation as written, since other bonds have changed too (in the path's end, Ge49–F81 formed, and Ge49–Ge52 parted).", "eV": {"r²SCAN+rVV10": 3.36, "HSE06-D3(BJ)": 3.15, "rev-vdW-DF2": 3.54, "RPBE": 3.06, "ωB97M-V on a cluster": 3.3}, "agreement": "The slab's 3 methods with dispersion agree on the sign, and span 0.39 eV, or 12% of r²SCAN+rVV10's value. RPBE, without dispersion, has the same sign as r²SCAN+rVV10.", "zero_point_term_to_add_eV": {"r²SCAN+rVV10": -0.03}}], "notes": ["A separate search over sites and conformers found no product of this equation alone that lies more than 0.05 eV below this path's."], "states": {"about": "All of these are r²SCAN+rVV10's, unless a key names another method. An atom's number is its place in the cell, and a bonded neighbour is any atom within about 1.3 times the sum of the covalent radii, which at a saddle can be a mere contact. Energies count from the surface before the step, with any arriving gas far away. Stiff vibrations are the harmonic ones above 1300 cm⁻¹, of the atoms around the reacting bonds alone. An atom's moment is that within its Voronoi cell. A slab's gap and edges are those of the whole thin slab at its k-points, surface states and underside included, so they aren't the material's own. Those points omit Γ, so they can overstate even the slab's gap, and serve only to compare states. Where a molecule has no bound empty level, its LUMO is a state of its box. The dipole is the whole cell's, and is positive where its positive end is on top. Bader's charges are left out where their basins were doubtful, and on a slab with covalent bonds between like atoms, where their signs can mislead. Hirshfeld's are on another scale, and are usually several times smaller. ", "in_order": [{"state": "the surface before the step", "is": "a minimum", "stiff_vibrations_per_cm": [2075], "bonded_neighbours_Å": {"Ge49": "Ge41 2.46, Ge42 2.46, Ge52 2.52"}, "hirshfeld_charges_e": {"Ge49": 0.01}, "moments_muB": {"cell": 1.0, "Ge49": 0.58}, "gap_eV": {"r²SCAN+rVV10": 0.75, "HSE06-D3(BJ)": 1.09}, "band_edges_from_the_vacuum_eV": {"r²SCAN+rVV10": {"highest_filled": -4.93, "lowest_empty": -4.18}, "HSE06-D3(BJ)": {"highest_filled": -5.11, "lowest_empty": -4.02}}, "dipole_e_Å": -0.04}, {"state": "the arriving gas", "is": "a molecule of F₂", "lengths_Å": {"F80–F81": 1.4}, "bonded_neighbours_Å": {"F80": "F81 1.40", "F81": "F80 1.40"}, "hirshfeld_charges_e": {"F80": 0.0, "F81": 0.0}, "homo_lumo_gap_eV": {"r²SCAN+rVV10": 4.66, "HSE06-D3(BJ)": 7.13}}, {"state": "the path's start", "is": "no minimum, but the point from which DFT's free relaxation began, as the potential's search placed it", "energy_eV": -0.29, "lengths_Å": {"Ge49–F80": 4.75, "F80–F81": 1.6}}, {"state": "the path's end", "is": "a minimum", "energy_eV": -6.56, "lengths_Å": {"Ge49–F80": 1.77, "F80–F81": 2.68}, "stiff_vibrations_per_cm": [2056], "bonded_neighbours_Å": {"Ge49": "F81 1.75, F80 1.77, Ge41 2.44, Ge42 2.44", "F80": "Ge49 1.77", "F81": "Ge49 1.75"}, "hirshfeld_charges_e": {"Ge49": 0.32, "F80": -0.23, "F81": -0.25}, "moments_muB": {"cell": 1.0, "Ge52": 0.56}, "gap_eV": {"r²SCAN+rVV10": 0.94, "HSE06-D3(BJ)": 1.3}, "dipole_e_Å": -0.29, "other_bonds_since_the_reactants": "Ge49–F81 formed, and Ge49–Ge52 parted"}, {"state": "the surface after the step", "is": "a minimum", "lengths_Å": {"Ge49–F80": 1.77}, "stiff_vibrations_per_cm": [2091], "bonded_neighbours_Å": {"Ge49": "F80 1.77, Ge42 2.45, Ge41 2.45, Ge52 2.50", "F80": "Ge49 1.77"}, "hirshfeld_charges_e": {"Ge49": 0.18, "F80": -0.26}, "gap_eV": {"r²SCAN+rVV10": 1.39, "HSE06-D3(BJ)": 1.75}, "band_edges_from_the_vacuum_eV": {"r²SCAN+rVV10": {"highest_filled": -5.22, "lowest_empty": -3.83}, "HSE06-D3(BJ)": {"highest_filled": -5.42, "lowest_empty": -3.67}}, "dipole_e_Å": -0.24}, {"state": "the leaving gas", "is": "an atom of F", "bonded_neighbours_Å": {"F81": "none"}, "hirshfeld_charges_e": {"F81": 0.0}, "moments_muB": {"molecule": 1.0, "F81": 1.0}}]}, "structures": {"about": "Positions in Å of the reacting groups and the atoms that hold them, with the vacuum along +z. The minima and saddles are r²SCAN+rVV10's. The slab is periodic in its plane, so two bonded atoms may be printed a cell apart.", "the path's start": "Ge41 4.31 4.16 14.09; Ge42 7.16 7.00 14.08; Ge49 6.23 5.09 15.33; Ge52 8.01 3.31 15.34; F80 5.01 6.23 19.78; F81 5.97 5.45 18.76", "the path's end": "Ge41 4.24 4.11 14.01; Ge42 7.20 7.07 14.00; Ge49 5.62 5.69 15.25; Ge52 8.25 3.07 15.36; F80 4.43 6.88 15.82; F81 6.19 5.12 16.80"}, "notes_on_the_results": {"doubts": ["By the path's end, Ge49–F81 formed, and Ge49–Ge52 parted too. The equation doesn't show that, and the energies include it."]}, "run_times": ["search for the step's paths with the learned potential PET-MAD and D3(BJ) (81 atoms): 645 s on 16 vCPUs (Intel Xeon).", "starts for a second search with the learned potential PET-MAD and D3(BJ) (81 atoms): 252 s on 8 vCPUs (AMD EPYC).", "searches for saddles and their ends with a learned potential, and not DFT (81 atoms): 27 s on one shared H100.", "search for the lowest product with the learned potential PET-MAD and D3(BJ) (81 atoms): 178 s on 16 vCPUs (AMD EPYC).", "first guesses at the step's saddles with the learned potential PET-MAD and D3(BJ) (81 atoms): 175 s on 16 vCPUs (Intel Xeon).", "relaxations with a learned potential, and not DFT (80 atoms): 12 s on one shared H100.", "checks of the proposed structures with the learned potential PET-MAD and D3(BJ) (81 atoms): 19 s on 8 vCPUs (AMD EPYC).", "single points of a molecule or a capped cluster in HSE06-D3(BJ), ωB97M-V, r²SCAN+rVV10, in a triple-zeta basis, in PySCF, 2 runs (22 to 23 atoms): 323 to 970 s each on 16 vCPUs (Intel Xeon).", "single points of a molecule or a capped cluster in HSE06-D3(BJ), ωB97M-V, r²SCAN+rVV10, in a triple-zeta basis, in PySCF, 2 runs (1 to 2 atoms): 9 to 13 s each on 8 vCPUs (AMD EPYC, Intel Xeon).", "single points of a molecule or a capped cluster in HSE06-D3(BJ), ωB97M-V, r²SCAN+rVV10, in a triple-zeta basis, in PySCF (24 atoms): 733 s on 32 vCPUs (Intel Xeon)."]}